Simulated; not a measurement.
{"formula": "VMoGaC", "space_group": "P6_3mc", "property": "relaxed structure and formation energy", "method": {"name": "r²SCAN", "program": "dft", "known_error": "On magnetic metals in our tests, it missed measured formation enthalpies by 0.08 eV per atom and volumes by 2% on average. Its competing phases and elements may have used any of our builds. Put on one zero, their energies agreed within 0.13 meV per atom in nine of ten, but about one magnetic run in fifty ended in another state."}, "notes": ["A learned potential took the relaxation's first steps, and DFT finished it. No distortion of lower symmetry was looked for, except any that an order of spins or orbitals brings, so the crystal may be unstable against one.", "The hull is built from a list of measured and predicted phases of these elements, in the same method. Most of those were relaxed by a learned potential and then loosely by DFT, which in a few left the potential's cell as it was.", "In our tests the cohesive energies of 22 transition metals missed by 0.4 eV per atom on average, and a compound carries its elements' errors in proportion.", "The states at the Fermi level are averaged over about 0.1 eV.", "The formation energy is relative to bcc V, bcc Mo, α-Ga and graphite.", "Our list of phases has no other structure of this formula, so none was compared."], "caution": "Some of these results are doubtful; see the notes after them.", "values": {"formation_energy_eV_per_atom": -0.37, "energy_above_hull_meV_per_atom": 32, "cohesive_energy_eV_per_atom": 5.56, "band_gap_eV": 0.0, "states_at_fermi_level_per_eV_per_atom": 0.43, "unenhanced_sommerfeld_coefficient_mJ_per_K2_per_mol_of_atoms": 1.02, "density_g_per_cm3": 7.59, "volume_Å3_per_atom": 12.5, "magnetic_order": "antiferromagnetic", "kind_of_order_is_decided_in_this_method": true, "net_moment_μB_per_formula_unit": 0.0, "dimensions_of_bonding": 3, "is_polar": true, "nearest_neighbours_Å": {"V–C": 2.02, "Mo–C": 2.11, "V–Ga": 2.68}, "neighbours": {"V": "3 C at 2.02 Å, 3 Ga at 2.68 Å, 3 Mo at 2.85 Å and 6 V at 2.99 Å", "Mo": "3 C at 2.11 Å, 3 Ga at 2.74 Å, 3 V at 2.85 Å and 6 Mo at 2.99 Å", "Ga": "3 V at 2.68 Å, 3 Mo at 2.74 Å and 6 Ga at 2.99 Å [anticuboctahedron]", "C": "3 V at 2.02 Å and 3 Mo at 2.11 Å [CV₃Mo₃ octahedron, angles 87 to 96°]"}, "lowest_mixture_of_other_formulas": [{"formula": "V6C5", "space_group": "P3_112", "share_of_atoms": 0.458, "formation_energy_eV_per_atom": -0.662, "structure_is_from": "the Materials Project"}, {"formula": "MoGa2", "space_group": "Cmcm", "share_of_atoms": 0.325, "formation_energy_eV_per_atom": -0.184, "structure_is_from": "Alexandria"}, {"formula": "Mo3Ga", "space_group": "Pm-3n", "share_of_atoms": 0.133, "formation_energy_eV_per_atom": -0.187, "structure_is_from": "the Materials Project"}, {"formula": "MoC", "space_group": "P-6m2", "share_of_atoms": 0.083, "formation_energy_eV_per_atom": -0.159, "structure_is_from": "the Materials Project"}], "energy_above_that_mixture_meV_per_atom": 32}, "structure": {"cell": {"a": 2.991, "c": 12.904}, "sites": [["V", "2b", "1/3", "2/3", 0], ["Mo", "2b", "1/3", "2/3", 0.3243], ["Ga", "2b", "1/3", "2/3", 0.659], ["C", "2a", 0, 0, 0.4188]], "relaxed_in": "r²SCAN", "before_relaxation": {"source": "a calculated one from the Open Quantum Materials Database", "space_group": "P6_3mc", "cell": {"a": 3.005, "c": 12.994}, "sites": [["V", "2b", "1/3", "2/3", 0], ["Mo", "2b", "1/3", "2/3", 0.3254], ["Ga", "2b", "1/3", "2/3", 0.6591], ["C", "2a", 0, 0, 0.4189]]}}, "notes_on_the_results": {"notes": ["Through its 3 C, V shares edges with 3 Mo, and corners with 6 V (V–C–V 96°) and 3 Mo. Through its 3 C, Mo shares edges with 3 V, and corners with 3 V and 6 Mo (Mo–C–Mo 90°). That count leaves out Ga.", "DFT often gives a metal weak moments that the real one lacks, so this one's may not be real."]}, "run_times": {"relaxation_and_ground_state": ["The learned potential PET-OMat, first guess at the structure, which DFT may not use (8 atoms): 9 s on 4 vCPUs (AMD EPYC).", "r²SCAN single point, 6 runs (8 atoms): from 7 s (432 k-points, light settings) to 34 s (1,156 k-points, spin-polarised) on 4 vCPUs (AMD EPYC), summing to 89 s.", "r²SCAN single point, 6 runs (spin-polarised): from 12 s (8 atoms, 1,156 k-points) to 70 s (32 atoms, 108 k-points, light settings) on 16 vCPUs (AMD EPYC), summing to 3.2 min.", "r²SCAN relaxation (8 atoms, 441 k-points, spin-polarised, 5 steps): 14 s on 16 vCPUs (AMD EPYC).", "r²SCAN single point with band energies (8 atoms, 1,156 k-points, bands at 259 k-points, spin-polarised): 22 s on 16 vCPUs (AMD EPYC).", "Together these used 67 vCPU-minutes."]}}